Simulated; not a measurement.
{"formula": "VNiPd2As2", "space_group": "Pmc2_1", "property": "altermagnetism and spin splitting", "method": {"name": "r²SCAN", "program": "dft", "known_error": "Its classing of a given order agreed with a second analysis for all 137 antiferromagnets in our tests, so it is as sure as the calculated order and structure."}, "notes": ["The remaining notes are on the crystal's structure and ground state.", "r²SCAN can give a metal moments that are too large, or that the real one lacks, and can choose the wrong order."], "values": {"is_altermagnet": false, "largest_spin_moment_within_a_sphere_μB": 1.76, "best_other_order_less_best_altermagnet_meV_per_magnetic_atom": -42}, "structure": {"cell": {"a": 3.746, "b": 7.451, "c": 6.294}, "sites": [["V", "2a", 0, 0.0623, 0], ["Ni", "2b", 0.5, 0.1771, 0.3289], ["Pd", "2a", 0, 0.3422, 0.6092], ["Pd", "2b", 0.5, 0.3769, 0.95], ["As", "2a", 0, 0.3464, 0.2228], ["As", "2b", 0.5, 0.1124, 0.6993]], "relaxed_in": "r²SCAN", "starting_structure": "a calculated one from the Alexandria database"}, "ground_state": {"method": "r²SCAN", "program": "dft", "energy_above_hull_meV_per_atom": 37, "magnetic_order": "antiferromagnetic"}, "notes_on_the_results": {"notes": ["In the calculated order, spins are opposed in all of the V–V pairs at 3.28 Å and in all at 3.75 Å. The real crystal's pattern can be another.", "It isn't an altermagnet, since a translation takes one spin's atoms to the other's, which makes the two spins' bands the same at every k-point. Of the orders that were searched, the best altermagnet lies 42 meV per V higher. That compares the best order of each sort on the structure and k-points of the search's rougher runs, and so leaves out what each gains by relaxing."]}}